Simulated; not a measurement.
{"formula": "Th2Te3O11", "space_group": "P2_1/c", "property": "band gap", "method": {"name": "HSE06, without phonons or spin–orbit coupling, but for the values that name the coupling", "program": "dft", "known_error": "In our tests on crystals other than halides to which it gave 4 to 6 eV, HSE06 missed 14 measured band gaps by 0.4 eV on average, nearly always too narrow, and 28 edges of absorption by as much, either way."}, "notes": ["The change that spin–orbit coupling makes to the gap is from HSE06 made self-consistent with it.", "Coordinates of k are in the reciprocal axes of the conventional cell."], "values": {"band_gap_eV": 4.23, "gap_type": "indirect", "valence_top_at": "zone-boundary point k = (0.5, 0, 0)", "conduction_bottom_at": "Γ", "least_direct_gap_eV": 4.26, "least_direct_gap_at": "Γ", "band_gap_with_spin_orbit_eV": 4.23, "least_direct_gap_with_spin_orbit_eV": 4.26}, "structure": {"cell": {"a": 12.472, "b": 5.316, "c": 17.463, "beta": 130.69}, "sites": [["Th", "4e", 0.1489, 0.2285, 0.1013], ["Th", "4e", 0.3447, 0.2112, 0.3964], ["Te", "4e", 0.0553, 0.7058, 0.1918], ["Te", "4e", 0.248, 0.7437, 0.9965], ["Te", "4e", 0.4669, 0.6389, 0.3129], ["O", "4e", 0.0215, 0.6293, 0.072], ["O", "4e", 0.0827, 0.6014, 0.4672], ["O", "4e", 0.1456, 0.1115, 0.7363], ["O", "4e", 0.154, 0.5201, 0.8843], ["O", "4e", 0.2227, 0.594, 0.7393], ["O", "4e", 0.2419, 0.4969, 0.4217], ["O", "4e", 0.2705, 0.5172, 0.0886], ["O", "4e", 0.3464, 0.5068, 0.6143], ["O", "4e", 0.3818, 0.1809, 0.768], ["O", "4e", 0.4199, 0.6017, 0.0318], ["O", "4e", 0.4655, 0.6214, 0.4189]], "relaxed_in": "r²SCAN", "starting_structure": "a measured one from the Crystallography Open Database"}, "ground_state": {"method": "r²SCAN", "program": "dft", "energy_above_hull_meV_per_atom": 1, "band_gap_eV": 3.32, "band_gap_with_spin_orbit_eV": 3.32, "magnetic_order": "none"}, "run_times": {"this_property": ["HSE06 single point with band energies, 2 runs (64 atoms): 24 s (4 k-points, bands at 1 k-point) and 53 s (8 k-points, bands at 4 k-points) on 32 vCPUs (Intel Xeon).", "HSE06+SOC single point with band energies (64 atoms, 4 k-points, bands at 1 k-point): 3.3 min on 32 vCPUs (Intel Xeon).", "Together these used 2.4 vCPU-hours."]}}